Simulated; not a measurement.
{"formula": "K2CaCu2Cl6", "space_group": "C2/m", "property": "Bader charges", "method": {"name": "r²SCAN+rVV10, with Bader's analysis of the density", "program": "our DFT code", "known_error": "In our tests on over 100 crystals, our DFT code's and VASP's mean charges of an element differed by 0.01 e in the median, and by about 0.3 e at most, in perchlorates, where our DFT code's match a calculation with all the electrons."}, "notes": ["A Bader charge is not an oxidation state: in a salt it's usually smaller, and in an alloy it also counts how the atoms share the space.", "Our own script averages the atoms' charges, and gives any maximum of the density on a bond between two like atoms of a non-metal or metalloid to those atoms.", "The remaining notes are on the crystal's structure and ground state.", "r²SCAN binds monovalent Cu in halides too weakly against divalent Cu and the metal, by 0.3 to 0.5 eV for each Cu atom in our tests against measurement. So it makes the real CuCl, CuBr and CuI unstable, and halides with less Cu too stable.", "r²SCAN+rVV10 puts Cu's and Ag's filled d levels too high, so such a compound's gap is typically 1 to 2 eV too narrow, and can close."], "values": {"mean_charges_e": {"K": 0.88, "Ca": 1.58, "Cu": 0.6, "Cl": -0.75}, "mean_basin_volumes_Å3": {"K": 22.5, "Ca": 12.9, "Cu": 15.7, "Cl": 32.7}}, "structure": {"cell": {"a": 12.514, "b": 7.249, "c": 7.339, "beta": 120.87}, "sites": [["K", "4i", 0.2332, 0, 0.7009], ["Ca", "2a", 0, 0, 0], ["Cu", "4i", 0.4505, 0, 0.294], ["Cl", "4i", 0.2451, 0, 0.1323], ["Cl", "8j", 0.0599, 0.2491, 0.313]], "relaxed_in": "r²SCAN+rVV10", "starting_structure": "a calculated one from the Alexandria database"}, "ground_state": {"method": "r²SCAN+rVV10", "program": "our DFT code", "energy_above_hull_meV_per_atom": 54, "magnetic_order": "none"}, "run_times": {"this_property": ["Our DFT code, r²SCAN+rVV10 single point with Bader charges (11 atoms, 5×5×5 k-mesh): 9 s on 16 vCPUs (Intel Xeon)."]}}